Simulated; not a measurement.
{"formula": "C13H17N3O", "space_group": "Cc", "property": "Bader charges", "method": {"name": "r²SCAN+rVV10, with Bader's analysis of the density", "program": "our DFT code", "known_error": "In our tests on over 100 crystals, our DFT code's and VASP's mean charges of an element differed by 0.01 e in the median, and by about 0.3 e at most, in perchlorates, where our DFT code's match a calculation with all the electrons."}, "notes": ["Sites are numbered by element in the order of the structure's list, and are given only where an element's atoms differ by 0.05 e or more.", "A Bader charge is not an oxidation state: in a salt it's usually smaller, and in an alloy it also counts how the atoms share the space.", "Our own script averages the atoms' charges, and gives any maximum of the density on a bond between two like atoms of a non-metal or metalloid to those atoms.", "The remaining notes are on the crystal's structure and ground state.", "In a crystal of molecules, the gap in r²SCAN+rVV10 was typically 35 to 45% narrower than by G₀W₀ in our tests."], "structure": {"cell": {"a": 15.325, "b": 9.556, "c": 7.873, "beta": 97.79}, "sites": [["C", "4a", 0, 0.0615, 0], ["C", "4a", 0.0513, 0.1967, 0.0447], ["C", "4a", 0.0612, 0.2968, 0.8915], ["C", "4a", 0.0968, 0.4256, 0.9959], ["C", "4a", 0.1165, 0.2467, 0.7705], ["C", "4a", 0.1435, 0.1598, 0.1358], ["C", "4a", 0.1924, 0.4061, 0.0741], ["C", "4a", 0.1986, 0.2859, 0.2032], ["C", "4a", 0.3646, 0.3319, 0.5803], ["C", "4a", 0.3747, 0.1, 0.7372], ["C", "4a", 0.3869, 0.1625, 0.9067], ["C", "4a", 0.402, 0.4178, 0.445], ["C", "4a", 0.4109, 0.8081, 0.1028], ["H", "4a", -0.0031, 0.3187, 0.8177], ["H", "4a", 0.0091, -0.0056, 0.1136], ["H", "4a", 0.0314, 0.0058, 0.9031], ["H", "4a", 0.085, 0.4773, 0.4238], ["H", "4a", 0.1361, 0.0887, 0.2415], ["H", "4a", 0.1767, 0.1004, 0.0441], ["H", "4a", 0.1751, 0.3222, 0.3207], ["H", "4a", 0.2163, 0.5033, 0.1371], ["H", "4a", 0.2327, 0.3858, 0.972], ["H", "4a", 0.267, 0.2538, 0.2371], ["H", "4a", 0.2942, 0.3123, 0.5469], ["H", "4a", 0.3041, 0.0834, 0.6988], ["H", "4a", 0.3735, 0.3883, 0.7023], ["H", "4a", 0.37, 0.4801, 0.9329], ["H", "4a", 0.3897, 0.366, 0.32], ["H", "4a", 0.3984, 0.1338, 0.4813], ["H", "4a", 0.4073, -0.0017, 0.7428], ["O", "4a", 0.0424, 0.4298, 0.1316], ["N", "4a", 0.006, 0.7102, 0.6545], ["N", "4a", 0.1599, 0.2058, 0.672], ["N", "4a", 0.3958, 0.212, 0.0418]], "relaxed_in": "r²SCAN+rVV10", "starting_structure": "a measured one from the Crystallography Open Database"}, "values": {"mean_charges_e": {"C": 0.26, "H": 0.04, "O": -0.76, "N": -1.07}, "charges_of_unlike_sites_e": {"C1": 0.02, "C2": 0.35, "C3": 0.09, "C4": 0.47, "C5": 0.94, "C6": 0.01, "C7": 0.01, "C8": 0.02, "C9": 0.01, "C10": 0.08, "C11": 0.95, "C12": 0.01, "C13": 0.37, "H1": 0.09, "H2": 0.02, "H3": 0.02, "H4": 0.09, "H5": 0.02, "H6": 0.01, "H7": 0.02, "H8": 0.02, "H9": 0.01, "H10": 0.02, "H11": 0.04, "H12": 0.11, "H13": 0.01, "H14": 0.02, "H15": 0.02, "H16": 0.01, "H17": 0.1, "N1": -0.57, "N2": -1.31, "N3": -1.32}, "mean_basin_volumes_Å3": {"C": 7.9, "H": 6.3, "O": 12.0, "N": 19.1}}, "ground_state": {"method": "r²SCAN+rVV10", "program": "our DFT code", "energy_above_hull_meV_per_atom": 228, "magnetic_order": "none"}, "notes_on_the_results": {"notes": ["The basins leave out 2% of the cell, where the density is under 0.001 electrons per bohr³.", "The remaining notes are on the crystal's structure and ground state.", "Its volume ends 6% smaller than in the measured structure from which it began. The calculation leaves out thermal and zero-point expansion."]}, "run_times": {"this_property": ["Our DFT code, r²SCAN+rVV10 single point with Bader charges (68 atoms, 72 k-points): 42 s on 16 vCPUs (AMD EPYC)."]}}